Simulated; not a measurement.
{"formula": "K3CaCr2O8H", "space_group": "C2/m", "property": "relaxed structure and formation energy", "method": {"name": "r²SCAN+U (U = 1 eV on Cr)", "program": "dft", "known_error": "On oxides and halides with a U in our tests, it missed measured formation enthalpies by 0.03 eV per atom and volumes by 1% on average. Its competing phases and elements may have used any of our builds. Put on one zero, their energies agreed within 0.13 meV per atom in nine of ten, but about one magnetic run in fifty ended in another state."}, "notes": ["A learned potential took the relaxation's first steps, and DFT finished it. No distortion of lower symmetry was looked for, except any that an order of spins or orbitals brings, so the crystal may be unstable against one.", "The hull is built from a list of measured and predicted phases of these elements, in the same method. Most of those were relaxed by a learned potential and then loosely by DFT, which in a few left the potential's cell as it was.", "The energies of the metals with a U, and of O₂, F₂ and Cl₂, each have a shift that is fitted to measured formation enthalpies.", "A label such as K1 counts that element's sites, in the structure's order.", "Our list of phases has no other structure of this formula, so none was compared.", "Its gap is called direct or indirect in the zone of the magnetic cell, which is twice as large as the crystal's primitive cell and folds its bands.", "r²SCAN+U can choose the wrong magnetic order, or give one to a crystal that really has none."], "caution": "Some of these results are doubtful; see the notes after them.", "values": {"formation_energy_eV_per_atom": -2.128, "energy_above_hull_meV_per_atom": 67, "band_gap_eV": 0.67, "gap_is_direct": true, "least_direct_gap_eV": 0.67, "density_g_per_cm3": 2.84, "volume_Å3_per_atom": 15.19, "magnetic_order": "antiferromagnetic", "kind_of_order_is_decided_in_this_method": true, "net_moment_μB_per_formula_unit": 0.0, "dimensions_of_bonding": 3, "is_polar": false, "nearest_neighbours_Å": {"O–H": 1.21, "Cr–O": 1.69, "Ca–O": 2.32, "K–O": 2.65}, "neighbours": {"K1": "10 O (2 at 2.78, 4 at 3.11 and 4 at 3.19 Å, the nearest two 180° apart)", "K2": "9 O at 2.65 to 3.08 Å [1 more O at 3.54 Å]", "Ca": "6 O (4 at 2.32 and 2 at 2.33 Å) [CaO₆ octahedron, angles 85 to 95°]", "Cr": "4 O (3 at 1.69 and 1 at 1.73 Å) [CrO₄ tetrahedron, angles 107 to 114°]", "O1": "1 Cr at 1.69 Å, 1 Ca at 2.33 Å and 3 K (1 at 2.78 and 2 at 2.97 Å)", "O2": "1 H at 1.21 Å, 1 Cr at 1.73 Å and 3 K (1 at 2.65 and 2 at 3.19 Å)", "O3": "1 Cr at 1.69 Å, 1 Ca at 2.32 Å and 4 K at 2.82 to 3.11 Å", "H": "2 O at 1.21 Å (180° apart)"}, "shortest_distances_of_other_pairs_Å": {"K–Cr": 3.32, "K–Ca": 3.63, "Ca–Cr": 3.83}, "lowest_mixture_of_other_formulas": [{"formula": "K2CrO4", "space_group": "Pnma", "share_of_atoms": 0.622, "formation_energy_eV_per_atom": -2.085, "structure_is_from": "the Materials Project"}, {"formula": "CaCr2O4", "space_group": "Pnma", "share_of_atoms": 0.156, "formation_energy_eV_per_atom": -2.708, "structure_is_from": "the Materials Project"}, {"formula": "Ca(OH)2", "space_group": "P-3m1", "share_of_atoms": 0.111, "formation_energy_eV_per_atom": -2.077, "structure_is_from": "the Materials Project"}, {"formula": "KOH", "space_group": "P2_1/c", "share_of_atoms": 0.067, "formation_energy_eV_per_atom": -1.49, "structure_is_from": "the Materials Project"}, {"formula": "CaO", "space_group": "Fm-3m", "share_of_atoms": 0.044, "formation_energy_eV_per_atom": -3.293, "structure_is_from": "the Materials Project"}], "energy_above_that_mixture_meV_per_atom": 67}, "structure": {"cell": {"a": 10.183, "b": 5.913, "c": 7.576, "beta": 92.6}, "sites": [["K", "2a", 0, 0, 0], ["K", "4i", 0.3353, 0, 0.3218], ["Ca", "2c", 0, 0, 0.5], ["Cr", "4i", 0.3319, 0, 0.7594], ["O", "4i", 0.1675, 0, 0.7209], ["O", "4i", 0.3818, 0, 0.9807], ["O", "8j", 0.1057, 0.265, 0.3319], ["H", "2b", 0, 0.5, 0]], "relaxed_in": "r²SCAN+U (U = 1 eV on Cr)", "before_relaxation": {"source": "a calculated one from the Open Quantum Materials Database", "space_group": "C2/m", "cell": {"a": 10.146, "b": 5.836, "c": 7.475, "beta": 92.27}, "sites": [["K", "2a", 0, 0, 0], ["K", "4i", 0.3352, 0, 0.3293], ["Ca", "2c", 0, 0, 0.5], ["Cr", "4i", 0.3303, 0, 0.7668], ["O", "4i", 0.1641, 0, 0.7229], ["O", "4i", 0.3809, 0, 0.9928], ["O", "8j", 0.1049, 0.2601, 0.3271], ["H", "2b", 0, 0.5, 0]]}}, "notes_on_the_results": {"notes": ["Through its 6 O, Ca shares corners with 6 Cr. Through its 4 O, Cr shares corners with 3 Ca. That count leaves out K.", "The formation energy is relative to bcc K, fcc Ca, Cr's fitted energy, O₂'s fitted energy and H₂ molecules.", "Occupations of the d shells' natural orbitals, out of 1 for each spin, with U = 1 eV on Cr: Cr, majority 0.96, 0.44, 0.43, 0.39 × 2 and minority 0.39, 0.37, 0.36, 0.34, 0.26.", "The electrons with a U may settle in several states, and this is the lowest that a search found in this cell.", "In our tests on oxides of tetravalent or pentavalent Cr, so narrow a gap in r²SCAN with a U was typically a quarter of HSE06's. So it may be several times too narrow, though the only one that we could set against measurement was too wide."]}, "run_times": {"relaxation_and_ground_state": ["The learned potential PET-OMat, first guess at the structure, which DFT may not use (15 atoms): 12 s on 4 vCPUs (AMD EPYC).", "r²SCAN+U single point, 3 runs (15 atoms): from 19 s (84 k-points, light settings) to 30 s (48 k-points, spin-polarised) on 4 vCPUs (Intel Xeon), summing to 79 s.", "r²SCAN+U single point, 27 runs (spin-polarised): from 11 s (15 atoms, 90 k-points, light settings) to 93 s (30 atoms, 120 k-points) on 16 vCPUs, summing to 11 min.", "r²SCAN+U search for the lowest filling of the orbitals, 2 runs (spin-polarised, light settings): 40 s (30 atoms, 6 k-points) and 7.2 min (15 atoms, 16 k-points) on 4 vCPUs (Intel Xeon).", "r²SCAN+U relaxation (15 atoms, 75 k-points, spin-polarised, 6 steps): 30 s on 16 vCPUs (Intel Xeon).", "r²SCAN+U single point with band energies, 2 runs (30 atoms, 120 k-points, spin-polarised): 1.7 min (bands at 60 k-points) and 2.3 min (bands at 173 k-points) on 16 vCPUs (Intel Xeon).", "Together these used 4.8 vCPU-hours."]}}